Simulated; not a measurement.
{"formula": "(NH4)2PO3F·H2O", "space_group": "P2_1/c", "property": "spin–orbit splittings at the band edges", "method": {"name": "r²SCAN with spin–orbit coupling", "program": "dft", "known_error": "In our tests on 11 semiconductors with no atom heavier than tellurium, r²SCAN's split-off energies were typically 5% under the measured ones (in Carrier and Wei, arXiv:cond-mat/0403409), while its gaps are usually too narrow, and its spin splittings have had only one test against measurement (Sakano et al., arXiv:1205.3005)."}, "notes": ["The bands, and so the gap, were made self-consistent with spin–orbit coupling, with no atom moved.", "The crystal has an inversion, which with time reversal keeps every level twofold, so no band's spins are split.", "Coordinates of k are in the reciprocal axes of the conventional cell.", "The remaining notes are on the crystal's structure and ground state.", "In a crystal of molecules, the gap in r²SCAN+rVV10 was typically 35 to 45% narrower than by G₀W₀ in our tests."], "values": {"r²SCAN_gap_without_the_coupling_eV": 5.64, "r²SCAN_gap_with_the_coupling_eV": 5.64, "valence_top_at": "near k = (0.42, 0, −0.08)", "conduction_bottom_at": "Γ", "valence_spin_splitting_meV": 0, "valence_spin_splitting_coefficient_α_eV_Å": 0, "conduction_spin_splitting_meV": 0, "conduction_spin_splitting_coefficient_α_eV_Å": 0}, "structure": {"cell": {"a": 6.194, "b": 8.168, "c": 12.648, "beta": 99.34}, "sites": [["N", "4e", 0.1796, 0.1824, 0.3551], ["N", "4e", 0.2139, 0.6796, 0.402], ["H", "4e", 0.0412, 0.1119, 0.3305], ["H", "4e", 0.0557, 0.7155, 0.4072], ["H", "4e", 0.1734, 0.2115, 0.8101], ["H", "4e", 0.1931, 0.2092, 0.4362], ["H", "4e", 0.2128, 0.5893, 0.345], ["H", "4e", 0.2877, 0.6378, 0.4767], ["H", "4e", 0.3351, 0.068, 0.0941], ["H", "4e", 0.3099, 0.1089, 0.3433], ["H", "4e", 0.3013, 0.7221, 0.8787], ["H", "4e", 0.399, 0.5693, 0.6777], ["P", "4e", 0.2984, 0.0803, 0.6379], ["O", "4e", 0.1569, 0.0362, 0.7209], ["O", "4e", 0.2234, 0.2342, 0.5755], ["O", "4e", 0.3839, 0.5461, 0.6011], ["O", "4e", 0.4582, 0.5731, 0.8217], ["F", "4e", 0.2537, 0.5626, 0.0509]], "relaxed_in": "r²SCAN+rVV10", "starting_structure": "a calculated one from the Materials Project"}, "ground_state": {"method": "r²SCAN+rVV10", "program": "dft", "energy_above_hull_meV_per_atom": 11, "magnetic_order": "none"}, "notes_on_the_results": {"notes": ["Without the coupling, neither edge is a threefold level that lies clear of the other bands, so no split-off energy is given."]}, "run_times": {"this_property": ["r²SCAN single point, 2 runs (72 atoms): 11 s (16 k-points) and 27 s (72 k-points) on 16 vCPUs (Intel Xeon).", "r²SCAN single point with band energies, 2 runs (72 atoms, 16 k-points): 16 s (bands at 28 k-points) and 32 s (bands at 90 k-points) on 16 vCPUs (Intel Xeon).", "r²SCAN+SOC single point with band energies (72 atoms, 16 k-points, with a search for the band edges over many further k-points): 74 s on 16 vCPUs (Intel Xeon).", "Together these used 43 vCPU-minutes."]}}